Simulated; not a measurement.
{"formula": "TaFeRuPt", "space_group": "Pmmm", "property": "magnetocrystalline anisotropy and orbital moments", "method": {"name": "r²SCAN with spin–orbit coupling, in the projected form, by second variation, summed by tetrahedra", "program": "dft", "known_error": "On 20 ferromagnetic metals in our tests, given their measured structures and orders, it had the measured easy direction for 16 and the anisotropy constant within a factor of two for 10, but another order can reverse its sign. r²SCAN has no unique form for spins that can tilt. On 60 random magnets with small cells, in the DFT code but with smearing, older PAW data and coarser k-meshes, the spin–orbit part in its multicollinear form, which we trust less, differed from the projected form's by a median of 21%, and had the other sign for 6. In the projected form, second variation came within 10% of self-consistent runs for 56 of the 58 of those that had both."}, "notes": ["The anisotropy field is 2K/M, the magnetic hardness is √(K/μ₀M²), and the bound on the energy product is for a coercivity as large as that field.", "With so heavy an element, second variation can be a third off a self-consistent result.", "The anisotropy is for 0 K, and includes the dipolar energy. We haven't tested the orbital moments against measurements.", "The remaining notes are on the crystal's structure and ground state.", "r²SCAN puts the magnetic metals Cr, Fe and Co too low in energy beside many of their compounds, so one that has been made can seem unstable, most of all where that element is among its competing phases.", "r²SCAN can give a metal moments that are too large, or that the real one lacks, and can choose the wrong order."], "values": {"anisotropy_constant_MJ_per_m3": 0.99, "anisotropy_energy_meV_per_magnetic_atom": 0.36, "easy_axis": "b", "hard_axis": "c", "direction_is_clear_of_the_k_point_error": true, "anisotropy_field_T": 4.6, "magnetic_hardness_parameter": 2.06, "bound_on_the_energy_product_kJ_per_m3": 59, "spin_magnetisation_T": 0.54, "orbital_moments_μB": {"spins along b": {"Ta": -0.026, "Fe": 0.053, "Ru": 0.011, "Pt": 0.01}, "spins along a": {"Ta": -0.026, "Fe": 0.069, "Ru": 0.016, "Pt": 0.006}}}, "structure": {"cell": {"a": 3.713, "b": 3.845, "c": 4.071}, "sites": [["Ta", "1a", 0, 0, 0], ["Fe", "1g", 0, 0.5, 0.5], ["Ru", "1f", 0.5, 0.5, 0], ["Pt", "1d", 0.5, 0, 0.5]], "relaxed_in": "r²SCAN", "starting_structure": "a calculated one from the Alexandria database"}, "ground_state": {"method": "r²SCAN", "program": "dft", "energy_above_hull_meV_per_atom": 40, "magnetic_order": "ferromagnetic"}, "notes_on_the_results": {"notes": ["Spin–orbit coupling is added to the collinear state by second variation. In r²SCAN the spin moments within atomic spheres are Ta −0.28, Fe 2.84, Ru 0.34, Pt 0.08 μB. The magnetic atoms are taken to be those of Fe.", "The easiest direction is b. Spins along a cost 0.360 meV per magnetic atom more, and along c, the hardest, 1.527. The barrier between the first two is K = 0.99 MJ/m³, to within about 0.11 from the k-points and how they are summed.", "In meV per magnetic atom, the energy along a less that along b is made of +0.346 from spin–orbit coupling in second variation with smearing, +0.041 from removing the smearing and −0.026 from the dipolar fields between the atoms (without a sample's shape). Half the change in each element's spin–orbit energy is Ta +0.605, Fe −0.182, Ru −0.003, Pt −0.211. That splits what two elements cause together equally between them, and would add up to the first part if second order were exact. Here the shares add up to +0.210, which is far from it, so they are at best a rough guide to which element causes the anisotropy.", "Orbital moments are means over a site's atoms, projected on orthogonalised (Löwdin) atomic orbitals, in second variation, and positive where parallel to the atom's spin.", "The dipolar part is summed over the spin density of the run without spin–orbit coupling. It leaves out each atom's field on itself, taking an atom to be all the points that lie nearest to it. With touching spheres as the atoms, it would be −0.028 meV per magnetic atom, in place of −0.026.", "In its projected form, r²SCAN sees the spin density only along the direction that is being tested, so a tilt of the spins away from that direction has no exchange field.", "The finest k-mesh has 18,522 points. The directions' energies are summed on it by tetrahedra, which have no smearing but converge more slowly with the k-mesh. The density, the spin and orbital moments and the elements' shares have a Gaussian smearing of 0.1 eV. The PAW data and the cutoff, of 627 eV, are the defaults of the DFT code."]}, "run_times": {"this_property": ["r²SCAN single point (4 atoms, 686 k-points, spin-polarised): 22 s on 4 vCPUs (Intel Xeon).", "NumPy and SciPy, dipolar sum over the spin density: 2 s on 4 vCPUs (Intel Xeon).", "r²SCAN single point with force-theorem magnetic anisotropy, continued from the converged state, 2 runs (4 atoms, 686 k-points, spin-polarised): 2.9 min (5,488-point k-mesh for the non-self-consistent bands) and 5.6 min (18,522-point k-mesh for the non-self-consistent bands) on 4 vCPUs (Intel Xeon).", "Together these used 36 vCPU-minutes."]}}